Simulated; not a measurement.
{"formula": "PbSeO3", "space_group": "P2_1/c", "property": "electric field gradients and quadrupole couplings", "method": {"name": "r²SCAN", "program": "dft", "known_error": "In our tests on 74 crystals, 83 quadrupole couplings of various elements lay typically 10% from the measured ones, and within 25% four times in five, though small ones can be far off."}, "notes": ["The gradients are for atoms at rest. Vzz is the tensor's principal value of largest size. A coupling is the size of eQVzz/h, for the isotope's tabulated quadrupole moment Q (Stone, IAEA, INDC(NDS)-0833, 2021). A site's number counts its element's sites in the structure's order.", "Spin–orbit coupling is left out, which can move the gradients at and beside Pb. In our tests it moved some heavy elements' by next to nothing, and Bi's in Bi₂Se₃ by over half.", "We haven't compared a gradient at Pb1 and Pb2 with measurement, so the known error doesn't cover it.", "The remaining notes are on the crystal's structure and ground state.", "The gap in r²SCAN is typically 20 to 30% too narrow, by our tests.", "With spin–orbit coupling a gap in r²SCAN is usually too narrow, so it needn't be nearer the real one than the gap without."], "caution": "The crystal's structure or ground state is in some doubt; see the notes after the results.", "values": {"sites": {"Pb1": {"Vzz_1e21_V_per_m2": -14.4, "asymmetry": 0.54}, "Pb2": {"Vzz_1e21_V_per_m2": -7.38, "asymmetry": 0.58}, "Se1": {"Vzz_1e21_V_per_m2": -35.7, "asymmetry": 0.09}, "Se2": {"Vzz_1e21_V_per_m2": -34.4, "asymmetry": 0.1}, "O1": {"Vzz_1e21_V_per_m2": 13.0, "asymmetry": 0.11, "Vzz_axis": "towards a neighbouring Se", "isotope": "17O", "quadrupole_coupling_size_MHz": 8.03, "highest_NQR_line_MHz": 2.4}, "O2": {"Vzz_1e21_V_per_m2": 12.9, "asymmetry": 0.21, "Vzz_axis": "towards a neighbouring Se", "isotope": "17O", "quadrupole_coupling_size_MHz": 7.98, "highest_NQR_line_MHz": 2.37}, "O3": {"Vzz_1e21_V_per_m2": 12.6, "asymmetry": 0.03, "Vzz_axis": "towards a neighbouring Se", "isotope": "17O", "quadrupole_coupling_size_MHz": 7.78, "highest_NQR_line_MHz": 2.33}, "O4": {"Vzz_1e21_V_per_m2": 13.3, "asymmetry": 0.1, "Vzz_axis": "along b (towards a neighbouring Se)", "isotope": "17O", "quadrupole_coupling_size_MHz": 8.23, "highest_NQR_line_MHz": 2.46}, "O5": {"Vzz_1e21_V_per_m2": 13.5, "asymmetry": 0.09, "Vzz_axis": "towards a neighbouring Se", "isotope": "17O", "quadrupole_coupling_size_MHz": 8.36, "highest_NQR_line_MHz": 2.5}, "O6": {"Vzz_1e21_V_per_m2": 13.5, "asymmetry": 0.17, "Vzz_axis": "towards a neighbouring Se", "isotope": "17O", "quadrupole_coupling_size_MHz": 8.35, "highest_NQR_line_MHz": 2.49}}}, "structure": {"cell": {"a": 9.21, "b": 8.089, "c": 8.873, "beta": 103.71}, "sites": [["Pb", "4e", 0.0011, 0.1633, 0.1756], ["Pb", "4e", 0.3981, 0.6843, 0.7727], ["Se", "4e", 0.203, 0.5071, 0.0502], ["Se", "4e", 0.3217, 0.1006, 0.9417], ["O", "4e", 0.1304, 0.6761, 0.1244], ["O", "4e", 0.1329, 0.1283, 0.8739], ["O", "4e", 0.1551, 0.5561, 0.8564], ["O", "4e", 0.3269, 0.6104, 0.4572], ["O", "4e", 0.352, 0.156, 0.13], ["O", "4e", 0.3866, 0.5544, 0.1018]], "relaxed_in": "r²SCAN", "starting_structure": "a measured one from the Crystallography Open Database"}, "ground_state": {"method": "r²SCAN", "program": "dft", "energy_above_hull_meV_per_atom": 0, "magnetic_order": "none"}, "notes_on_the_results": {"notes": ["By Löwdin's projections, O4's p orbital along the axis of Vzz holds 1.40 electrons, and the two across it 1.78 each on average; O5's p orbital along the axis of Vzz holds 1.40 electrons, and the two across it 1.78 each on average; O6's p orbital along the axis of Vzz holds 1.39 electrons, and the two across it 1.77 each on average. These counts move charge from anions to cations, so they compare only between sites with like neighbours, and to about 0.03 electron. In our tests such counts followed large changes of a gradient, but not always those of about 10%.", "The remaining notes are on the crystal's structure and ground state.", "The ground state's band edges weren't searched for again with spin–orbit coupling, so its gap with that may be too wide."]}, "run_times": {"this_property": ["r²SCAN single point with electric field gradients (40 atoms, 72 k-points): 23 s on 16 vCPUs (AMD EPYC).", "r²SCAN single point (40 atoms, 72 k-points): 41 s on 16 vCPUs (AMD EPYC).", "Together these used 17 vCPU-minutes."]}}